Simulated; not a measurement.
{"film": "amorphous InGaZnO₄ of low density (5.53 g/cm³)", "defect": "one H in an oxygen vacancy", "method": "Plane-wave PAW DFT in VASP 6.6.1, with the potentials In_d, Ga_d_GW, Zn, O and H, at 450 eV, in a periodic amorphous cell of about 72 metal atoms, made self-consistent at the one k-point (¼, ¼, ¼). Each run begins with a rough one in PBEsol, which in a charged cell gives a BRMIX warning, as it starts from neutral atoms. Every run is a single point at a structure that r²SCAN relaxed in our DFT code, in a cell that a learned potential had quenched. A defect's structure is a minimum from a search about one site. It needn't be the lowest there, nor its charge the stable one. The cell has one defect for about 100 O, and a uniform background cancels any charge. Its O are matched to the perfect film's by the least movement, which also names any vacant site, and a distance from the defect is from the nearest of that site and its H. r²SCAN and LAK are meta-GGAs, and HSE06 is a screened hybrid. A quadrupole coupling, as NMR sees it, is C_Q = eQV_zz/h, where V_zz is the largest principal value in size of the electric field gradient at the nucleus, with the atoms at rest and no spin. η is that tensor's asymmetry, from 0 to 1, and near 1 the sign of C_Q means little. Q is 2.85783 for ²H, −25.58 for ¹⁷O, 772 for ¹¹⁵In, 107 for ⁷¹Ga and 122 for ⁶⁷Zn, in mb (Pyykkö, Mol. Phys. 116, 1328, 2018), the last good to 8%. The cores are frozen, so their polarisation is left out. The atoms described are any H, any hydroxyl's O, the nearest metal to any H on metal and, where electrons are trapped, the nearby metal or pair of metals whose spheres gain most s electrons in r²SCAN. Beside an H, those must also match the metals that hold the electrons in our DFT code. If that leaves no O or no metal, the most changed one is added, which is that within 4 Å whose 1s level the defect moves most, up or down. In, Ga and Zn count as bonded to O within 2.65, 2.35 and 2.5 Å, and to H within 2.45, 2.2 and 2.25, and H to O within 1.3.", "film's_making": "The film is modelled by 8 cubic, periodic and stoichiometric cells of 168 atoms, with no surface and no hydrogen of their own. A learned potential cooled each from a melt, at 10 K/ps from 1,900 to 700 K, in a swollen box that it then released, which left it less dense, with wider voids. r²SCAN relaxed the cells to zero pressure, though a cube keeps a shear stress of about 1 GPa, and aged them: it put a vacancy (neutral, and +2) or a proton at each O, or a hydride beside each metal atom, relaxed, undid that and relaxed again, and kept any form that was over 0.04 eV lower with no O–O or metal–metal bond. A wider search can still find lower ones. A sputtered or ALD film isn't made so, and its structure may differ.", "known_errors": "Against PySCF's r²SCAN with all electrons in 11 small molecules, the gradients at In, Ga and Zn were on average 10 to 12% too small with the usual potentials, and 2 to 4% with semicore ones, which free the next s and p shells. With either they were about 4% too small at O, and 3% too large at H. In four cells of amorphous InGaZnO₄, semicore potentials raised In's by 10%, Ga's by 9% and Zn's by 4%. No value here is corrected for that. In five defects' cells with the usual potentials, a cutoff of 600 eV or four k-points moved an element's in r²SCAN by under 1% on average. No larger cell was tried, and no second code has repeated a film.", "lab_check": "Against seven measured couplings of Zn, Ga and O in crystalline oxides and hydroxides, r²SCAN's median miss was 20%, which misses our bar of 15%, LAK's 20% and HSE06's 18%. r²SCAN's were 20 to 26% too small at three Ga, 43% at the one Zn, and up to 17% too large at three O. With semicore potentials, which we tried afterwards, its median miss was 18%. We found none at In or H, or in a film.", "series": "Quadrupole couplings: single H atoms in oxygen vacancies in amorphous InGaZnO₄ of low density (5.53 g/cm³)", "cell": {"name": "cell 7, site 136", "atoms_with_no_defect": "In24 Ga24 Zn24 O96", "side_Å": 13.14, "film's_density_g/cm³": 5.53}, "charge": "−1", "hydrogen_is": "H on metal", "metals_about_the_vacant_site_in_the_perfect_film": "InGaZn", "atoms_within_4_Å_of_the_defect_or_described_below,_by_their_numbers_in_this_cell,_xyz_in_Å": "the vacant site: 0.43 -0.25 -0.05; H 167: 0.00 0.00 0.00; Zn 57: 0.58 0.75 1.42; In 4: -1.63 -1.03 -0.95; O 99: -2.43 0.94 -0.34; O 156: 0.69 2.42 -0.99; O 154: -0.69 -0.10 2.69; Ga 31: 1.97 1.32 -1.82; In 16: 1.69 -2.79 -0.44; O 162: 2.41 0.12 2.03; O 130: -0.46 -2.84 -1.02; O 109: 1.25 -0.01 -2.89; Zn 54: 3.31 -0.84 0.40; Zn 67: -1.31 2.49 -0.96; O 83: -2.29 -1.72 1.08; O 152: 3.39 0.66 -0.94; Zn 62: -0.92 -2.14 2.40; In 6: -2.73 0.24 1.97; O 102: 1.37 2.64 1.82; O 108: 0.89 -2.59 2.98; Ga 38: 2.10 -1.17 3.34; O 131: -1.72 -1.53 -3.15; Ga 32: 1.51 3.59 0.16", "about_this_form": ["Its H is bonded as at charge +1, and metals nearby trap the two further electrons. Except in Ga-rich films with no In, such forms nearly always lie over their site's form at +1 in HSE06, even with the Fermi level at the conduction edge.", "The film doesn't go back once this defect is undone, so its changes include a lasting rearrangement."], "nuclei": [{"nucleus": "²H of atom 167", "is": "an H on metal", "neighbours_(and_how_many_O_each_metal_has)": "Zn at 1.71 Å (3 O), In at 2.15 Å (5 O); nearest O at 2.63 and 2.70 Å", "C_Q_MHz": {"r²SCAN": 0.049, "LAK": 0.05, "HSE06": 0.052}, "η": {"r²SCAN": 0.13, "LAK": 0.13, "HSE06": 0.13}}, {"nucleus": "¹⁷O of atom 156", "is": "the most changed O within 4 Å", "neighbours_(and_how_many_O_each_metal_has)": "Ga at 1.84 Å (4 O), Ga at 1.87 Å (4 O), Zn at 2.00 Å (4 O)", "from_the_defect_Å": 2.7, "in_the_perfect_film": "Ga at 1.82 Å (4 O), Ga at 1.89 Å (4 O), Zn at 1.97 Å (4 O)", "moved_from_there_Å": 0.09, "in_the_perfect_film_in_r²SCAN": {"C_Q_MHz": 5.88, "η": 0.01}, "C_Q_MHz": {"r²SCAN": 6.05, "LAK": 5.7, "HSE06": 6.2}, "η": {"r²SCAN": 0.26, "LAK": 0.27, "HSE06": 0.27}}, {"nucleus": "⁶⁷Zn of atom 57", "is": "the nearest metal to an H on metal", "neighbours": "O at 1.98, 2.03 and 2.09 Å; H at 1.71 Å; nearest metal Zn at 3.02 Å", "from_the_defect_Å": 1.71, "in_the_perfect_film": "O at 1.93, 1.96, 2.00 and 2.07 Å; nearest metal Zn at 3.00 Å", "moved_from_there_Å": 0.26, "in_the_perfect_film_in_r²SCAN": {"C_Q_MHz": 20.2, "η": 0.5}, "C_Q_MHz": {"r²SCAN": 14.2, "LAK": 14.6, "HSE06": 14.8}, "η": {"r²SCAN": 0.82, "LAK": 0.82, "HSE06": 0.82}}, {"nucleus": "¹¹⁵In of atom 16", "is": "a metal with a share of the trapped electrons", "neighbours": "O at 2.14, 2.23 and 2.25 Å; nearest metal Zn at 2.67 Å", "from_the_defect_Å": 2.87, "in_the_perfect_film": "O at 2.01, 2.04, 2.06 and 2.14 Å; nearest metal In at 3.20 Å", "moved_from_there_Å": 0.78, "s_electrons_gained_in_r²SCAN": 0.18, "in_the_perfect_film_in_r²SCAN": {"C_Q_MHz": 319, "η": 0.65}, "C_Q_MHz": {"r²SCAN": -333, "LAK": -340, "HSE06": -351}, "η": {"r²SCAN": 0.78, "LAK": 0.75, "HSE06": 0.78}}], "other_atoms_within_4_Å": {"columns": "the atom (and its neighbours), its distance from the defect in Å, C_Q in MHz in the perfect film in r²SCAN, the same here in r²SCAN, LAK and HSE06, and η here in r²SCAN", "rows": ["In 4 (5 O and 1 H, was 5 O) 2.15 289 174 170 184 0.80", "O 99 (In2GaZn) 2.63 -2.72 -2.08 -2.00 -2.14 0.59", "O 154 (InZn3) 2.77 1.62 1.69 1.63 1.70 0.72", "Ga 31 (4 O) 2.82 14.0 24.5 24.5 25.4 0.65", "O 162 (GaZn3) 2.89 -2.93 -1.93 -1.89 -2.00 0.97", "O 130 (In4, was In3) 2.91 3.36 1.60 1.44 1.69 0.30", "O 109 (Ga3) 2.97 4.34 -4.47 -4.22 -4.63 0.84", "Zn 54 (3 O, was 4 O) 2.97 31.7 -10.6 -10.6 -11.0 0.56", "Zn 67 (4 O) 2.97 9.5 6.7 7.0 6.6 0.57", "O 83 (In3Zn) 3.06 1.54 -1.38 -1.28 -1.36 0.35", "O 152 (InGaZn) 3.22 5.39 6.03 5.61 6.23 0.48", "Zn 62 (4 O) 3.34 -26.4 27.5 27.9 27.9 0.86", "In 6 (6 O) 3.37 -227 -160 -158 -170 0.09", "O 102 (GaZn3) 3.49 2.21 2.02 1.90 2.12 0.10", "O 108 (Ga2Zn) 3.85 5.07 5.32 5.06 5.48 0.56", "Ga 38 (4 O) 3.89 -15.4 -16.0 -15.9 -16.7 0.64", "O 131 (In3Zn, was In2Zn) 3.90 -3.44 -3.50 -3.39 -3.66 0.39", "Ga 32 (4 O) 3.90 19.5 -20.1 -20.0 -21.1 0.74"]}, "run_times": ["r²SCAN ground state, with core levels and field gradients, in VASP, 2 runs (168 atoms): 666 to 681 s each on 16 vCPUs (AMD EPYC, Intel Xeon).", "LAK ground state, with core levels and field gradients, in VASP (168 atoms): 967 s on 16 vCPUs (AMD EPYC).", "HSE06 ground state, with core levels and field gradients, in VASP (168 atoms): 3,074 s on 16 vCPUs (AMD EPYC)."]}